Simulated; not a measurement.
{"material": "amorphous Zr₅₁Ta₃₄Al₁₅ oxide", "family": "optical oxide films and glasses", "design": {"base": "Zr", "second": "Ta", "second_percent": 34, "third": "Al", "third_percent": 15, "fourth": null, "fourth_percent": 0}, "nominal_atomic_percent": {"Al": 4.85, "O": 67.69, "Ta": 10.99, "Zr": 16.48}, "method": "One cell of this glass, which learned potentials quenched from the melt and DFT then relaxed. One cell's values scatter about the glass's. Springs kept the hot anions from pairing. So fast a quench leaves more disorder than a real glass has, and the composition may really crystallise or unmix. VASP then calculated the cells in r²SCAN+rVV10 at one k-point, without spin. A cell counts as relaxed if no force is over 0.15 eV/Å. A learned potential proposes how the ions follow a strain or a field, and directions in which it slides are pinned. That can leave one cell's modulus a fifth too high. The moduli are Voigt's averages, an upper bound. Neighbours are counted within 1.32 times the cation's usual distance to its three nearest anions, and their means are over the cations. The mean bond length averages each kind of bond's median. The formation energy is from the elements' crystals and molecules, whose runs had their own cutoff and k-meshes, with no correction. The electrons' responses are plain r²SCAN's. The spectrum is of independent electrons on a finer mesh, with the empty bands raised by HSE06's shift. Tauc's line is fitted where α is 30,000 to 200,000 per cm, and no gap is given where it ends well below the cells' lowest transitions. The index is at 633 nm, from ε∞ in a finite field, with that spectrum's dispersion.", "check_against_measurements": {"summary": "Against measurements on dense films and bulk glasses of oxides and oxynitrides, this method's mean error, and its root-mean-square error in a change, were: density 1% low and 5% (45 cases); Young's modulus 18% low and 21% (29 cases); index 1% high and 3% (34 cases); dielectric constant κ 3% low and 37% (76 cases); Tauc gap 13% low and 23% (31 cases, and 1 with no value). Over amorphous materials of all sorts, they were 1% high and 2% for 50 bond lengths, and 1% high and 13% for 53 coordination numbers. No formation energy or thermal conductivity was compared.", "properties": {"density": {"bar": "met", "least_change_taken_as_resolved": "12%"}, "Young's modulus": {"bar": "missed, with an error in a change of 21% (23% among films), against a bar of 11% and 64% for predicting no change", "least_change_taken_as_resolved": "26%"}, "refractive index": {"bar": "missed, with an error in a change of 4.1% among films, against a bar of 3.5% and 19% for predicting no change", "least_change_taken_as_resolved": "7%"}, "dielectric constant κ": {"bar": "missed, with an error in a change of 37% (45% among films), against a bar of 15% and 90% for predicting no change", "least_change_taken_as_resolved": "57%"}, "Tauc gap": {"bar": "missed, with an error in a change of 23%, against a bar of 9% and 39% for predicting no change", "least_change_taken_as_resolved": "26%"}, "mean bond length": {"bar": "missed, with an error in a change of 2.7% among films, against a bar of 2% and 22% for predicting no change", "least_change_taken_as_resolved": "4%"}, "mean coordination number": {"bar": "missed, with an error in a change of 13% (15% among films), against a bar of 10% and 69% for predicting no change", "least_change_taken_as_resolved": "17%"}}}, "known_limit": "In the comparison with measurements, five of nine films with much La or Zr had a calculated κ of 1.6 to 1.8 times the measured one, though two of LaLuO₃ had a third too little. So a rise in κ that comes from adding either may not be real.", "atoms_in_the_cell": {"Al": 5, "O": 67, "Ta": 11, "Zr": 16}, "density_g_per_cm3": 6.233, "youngs_modulus_gpa": 102.725, "mean_coordination": 5.781, "mean_bond_length_angstrom": 2.035, "formation_energy_ev_per_atom": -3.36, "bulk_modulus_gpa": 85.966, "shear_modulus_gpa": 39.484, "failures": [], "structure_from_the_learned_potential": {"cubic_cell_side_angstrom": 10.752, "positions_angstrom": {"Al": [[0.405, 0.796, 8.52], [10.559, 4.05, 4.589], [6.747, 3.068, 9.574], [0.882, 3.037, 6.82], [8.628, 3.559, 2.12]], "O": [[10.586, 5.302, 10.552], [4.608, 4.11, 2.104], [3.548, 8.691, 8.392], [7.225, 10.583, 5.942], [7.518, 0.763, 3.097], [2.238, 4.161, 3.582], [6.604, 4.66, 6.255], [3.375, 8.693, 2.24], [10.441, 5.4, 3.389], [4.798, 10.676, 3.095], [2.153, 6.706, 4.123], [1.787, 7.708, 10.243], [2.061, 5.13, 8.708], [5.692, 4.166, 10.491], [0.693, 1.079, 2.933], [4.721, 1.073, 6.669], [5.531, 3.095, 8.275], [4.188, 6.34, 9.342], [1.293, 4.382, 5.794], [0.421, 1.797, 9.962], [8.094, 4.128, 9.27], [9.255, 2.215, 1.194], [6.393, 9.756, 8.819], [0.603, 8.03, 1.771], [6.134, 1.874, 4.721], [3.318, 1.924, 2.171], [10.639, 2.359, 5.491], [9.101, 8.097, 3.081], [5.623, 1.317, 0.881], [9.167, 3.145, 3.741], [6.811, 6.728, 10.38], [4.368, 3.459, 4.741], [2.918, 3.51, 10.47], [7.436, 5.978, 3.793], [3.856, 9.429, 5.903], [8.236, 7.403, 5.778], [5.908, 8.577, 4.201], [8.97, 6.197, 8.116], [9.682, 7.973, 10.296], [3.956, 0.614, 9.27], [10.532, 3.628, 8.039], [9.687, 0.876, 7.646], [3.827, 4.132, 6.933], [9.455, 5.01, 5.693], [1.699, 1.612, 7.51], [5.342, 6.939, 1.982], [2.86, 6.629, 6.593], [1.59, 10.552, 0.938], [8.323, 5.106, 1.24], [7.066, 1.323, 9.459], [2.653, 0.914, 4.641], [0.77, 7.626, 7.701], [9.842, 10.374, 0.918], [7.123, 9.262, 1.687], [0.947, 3.195, 1.246], [6.893, 3.419, 2.305], [8.902, 9.148, 7.829], [9.571, 10.71, 4.439], [5.027, 9.271, 0.247], [6.016, 7.29, 7.327], [1.361, 9.983, 6.591], [4.567, 6.049, 4.653], [2.525, 5.72, 1.371], [10.606, 7.615, 5.374], [0.8, 10.011, 9.205], [1.534, 9.428, 3.998], [7.652, 2.37, 6.721]], "Ta": [[2.745, 3.759, 1.841], [5.496, 3.058, 6.271], [3.131, 4.965, 5.202], [0.446, 9.002, 10.742], [5.46, 8.749, 2.286], [5.482, 0.175, 10.176], [9.623, 7.662, 7.119], [9.194, 6.599, 4.147], [2.448, 7.074, 8.557], [0.168, 1.362, 1.125], [2.141, 7.247, 2.333]], "Zr": [[5.364, 10.509, 5.115], [8.769, 9.99, 2.588], [0.79, 0.48, 5.059], [5.394, 2.158, 2.716], [0.872, 3.88, 9.881], [8.315, 1.53, 4.772], [6.245, 5.235, 1.389], [8.616, 4.165, 7.292], [4.06, 4.343, 9.075], [3.211, 10.649, 7.451], [6.26, 6.719, 5.406], [5.627, 7.839, 9.131], [1.834, 8.18, 5.646], [7.863, 0.209, 7.801], [2.633, 10.731, 2.756], [8.817, 6.118, 10.233]]}}, "structure_relaxed_by_dft": {"cubic_cell_side_angstrom": 10.745, "positions_angstrom": {"Al": [[0.405, 0.801, 8.507], [10.567, 4.067, 4.586], [6.751, 3.056, 9.595], [0.912, 3.064, 6.824], [8.631, 3.537, 2.117]], "O": [[10.581, 5.307, 10.542], [4.607, 4.107, 2.101], [3.538, 8.682, 8.39], [7.218, 10.568, 5.935], [7.487, 0.774, 3.093], [2.226, 4.155, 3.591], [6.601, 4.651, 6.241], [3.372, 8.697, 2.224], [10.435, 5.41, 3.373], [4.796, 10.659, 3.086], [2.151, 6.711, 4.112], [1.799, 7.701, 10.253], [2.074, 5.109, 8.705], [5.7, 4.165, 10.501], [0.7, 1.081, 2.945], [4.724, 1.071, 6.676], [5.547, 3.088, 8.287], [4.189, 6.33, 9.33], [1.292, 4.428, 5.809], [0.413, 1.8, 9.951], [8.095, 4.112, 9.26], [9.226, 2.166, 1.208], [6.38, 9.753, 8.805], [0.595, 8.043, 1.768], [6.119, 1.86, 4.726], [3.309, 1.922, 2.193], [10.668, 2.387, 5.491], [9.085, 8.116, 3.07], [5.614, 1.339, 0.876], [9.178, 3.145, 3.74], [6.805, 6.716, 10.391], [4.374, 3.461, 4.738], [2.921, 3.495, 10.487], [7.42, 5.98, 3.756], [3.85, 9.415, 5.904], [8.225, 7.387, 5.763], [5.901, 8.575, 4.19], [8.95, 6.179, 8.107], [9.673, 7.967, 10.266], [3.955, 0.618, 9.271], [10.532, 3.634, 8.036], [9.689, 0.881, 7.612], [3.828, 4.107, 6.935], [9.447, 5.023, 5.682], [1.704, 1.624, 7.513], [5.31, 6.934, 1.984], [2.869, 6.629, 6.593], [1.591, 10.569, 0.935], [8.327, 5.074, 1.227], [7.078, 1.314, 9.465], [2.66, 0.909, 4.658], [0.768, 7.607, 7.702], [9.852, 10.359, 0.904], [7.112, 9.276, 1.661], [0.929, 3.203, 1.248], [6.898, 3.428, 2.345], [8.896, 9.145, 7.806], [9.557, 10.725, 4.425], [5.02, 9.255, 0.241], [6.013, 7.277, 7.33], [1.358, 9.981, 6.592], [4.56, 6.053, 4.637], [2.508, 5.702, 1.366], [10.6, 7.617, 5.365], [0.809, 10.016, 9.195], [1.532, 9.427, 3.993], [7.634, 2.358, 6.712]], "Ta": [[2.746, 3.749, 1.838], [5.495, 3.032, 6.281], [3.133, 4.956, 5.195], [0.438, 8.992, 10.727], [5.446, 8.751, 2.285], [5.486, 0.176, 10.173], [9.622, 7.646, 7.111], [9.186, 6.609, 4.132], [2.448, 7.054, 8.557], [0.183, 1.365, 1.127], [2.138, 7.243, 2.315]], "Zr": [[5.361, 10.494, 5.108], [8.751, 10.002, 2.566], [0.783, 0.495, 5.062], [5.397, 2.158, 2.718], [0.87, 3.88, 9.877], [8.297, 1.538, 4.76], [6.252, 5.241, 1.425], [8.615, 4.16, 7.287], [4.075, 4.323, 9.089], [3.208, 10.632, 7.46], [6.253, 6.694, 5.41], [5.623, 7.831, 9.143], [1.843, 8.178, 5.635], [7.858, 0.21, 7.789], [2.627, 10.721, 2.757], [8.802, 6.108, 10.221]]}}, "run_times": ["melt and quench on the learned potential PET-MAD-S 1.6 (with VASP's single points, to correct its pressure), 6 runs (99 to 102 atoms): 5,817 to 7,504 s each on 4 vCPUs (AMD EPYC).", "r²SCAN+rVV10 relaxation in VASP, 6 runs (99 to 102 atoms): 271 to 4,268 s each on 16 vCPUs (AMD EPYC, Intel Xeon).", "r²SCAN response to a field in VASP, 4 runs (99 to 102 atoms): 963 to 2,712 s each on 16 vCPUs (AMD EPYC, Intel Xeon).", "r²SCAN+rVV10 force constants in VASP, 4 runs (99 to 102 atoms): 515 to 1,458 s each on 16 vCPUs (AMD EPYC, Intel Xeon).", "r²SCAN+rVV10 elastic constants in VASP, 6 runs (99 to 102 atoms): 804 to 1,342 s each on 16 vCPUs (AMD EPYC, Intel Xeon).", "HSE06 levels in VASP, 4 runs (99 to 102 atoms): 261 to 370 s each on 16 vCPUs (AMD EPYC).", "r²SCAN optical spectrum in VASP, 4 runs (99 to 102 atoms): 584 to 1,253 s each on 16 vCPUs (AMD EPYC, Intel Xeon)."]}